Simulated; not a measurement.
{"formula": "C10H12I8N2Te", "space_group": "C2/c", "property": "refractive index and optical absorption", "method": {"name": "r²SCAN+rVV10 by independent particles, moved to HSE06's gap, without excitons, local fields, phonons or spin–orbit coupling", "program": "dft", "known_error": "In our tests on 54 crystals with direct gaps over 1.2 eV, it missed the refractive index measured below the gap by 3% on average, while Abbe numbers were about a quarter too high, and absorption near the edge was often only half the measured."}, "notes": ["Local fields would lower the index and the absorption most for light polarised perpendicular to its chains. If p, d or f levels of Te and I form a band edge, spin–orbit coupling mixes them, which can shrink the spread between polarisations.", "The onsets share the error of HSE06's gap. In our tests on 150 semiconductors to which it gave 1 to 4 eV, HSE06 missed the measured gap by 0.3 eV on average, and was up to about 1 eV too narrow in ionic ones.", "Coordinates of k are in the reciprocal axes of the conventional cell.", "The remaining notes are on the crystal's structure and ground state.", "The gap in r²SCAN+rVV10 is typically 20 to 30% too narrow, by our tests.", "With spin–orbit coupling a gap in r²SCAN+rVV10 is usually too narrow, so it needn't be nearer the real one than the gap without."], "caution": "Some of these results are doubtful; see the notes after them.", "structure": {"cell": {"a": 18.178, "b": 10.012, "c": 14.674, "beta": 107.21}, "sites": [["C", "8f", 0.0534, 0.1934, 0.1163], ["C", "8f", 0.0929, 0.0751, 0.1422], ["C", "8f", 0.1691, 0.3065, 0.124], ["C", "8f", 0.1724, 0.0738, 0.1601], ["C", "8f", 0.2109, 0.1905, 0.1505], ["H", "8f", -0.0083, 0.2037, 0.1014], ["H", "8f", 0.0632, 0.3924, 0.0905], ["H", "8f", 0.0613, -0.0143, 0.1483], ["H", "8f", 0.1939, 0.4019, 0.1144], ["H", "8f", 0.2041, -0.0186, 0.1806], ["H", "8f", 0.2274, 0.3077, 0.8372], ["N", "8f", 0.0925, 0.3044, 0.1085], ["Te", "4e", 0, 0.6688, 0.25], ["I", "8f", 0.0917, 0.3288, 0.615], ["I", "8f", 0.1, 0.4664, 0.3583], ["I", "8f", 0.1037, 0.1193, 0.8735], ["I", "8f", 0.2041, 0.1416, 0.4522]], "relaxed_in": "r²SCAN+rVV10", "starting_structure": "a measured one from the Crystallography Open Database"}, "values": {"refractive_index_at_long_wavelengths": 2.81, "electronic_permittivity": 7.89, "refractive_index_at_589_nm": 2.5, "refractive_index_at_589_nm_by_polarisation": {"along b": 2.93, "at 50° from c": 2.34, "at 33° from a": 2.61}, "birefringence_at_long_wavelengths": 0.942, "birefringence_at_589_nm": 0.594, "abbe_number": null, "onset_of_direct_absorption_at_1_per_μm_eV": 1.54, "onset_above_band_gap_eV": 0.01, "onset_of_direct_absorption_at_10_per_μm_eV": 1.57, "direct_absorption_at_589_nm_per_μm": 37, "efficiency_of_an_ideal_solar_cell_0.5_μm_thick_by_direct_absorption_percent": 31.3}, "ground_state": {"method": "r²SCAN+rVV10", "program": "dft", "energy_above_hull_meV_per_atom": 137, "magnetic_order": "none"}, "notes_on_the_results": {"notes": ["Every transition is moved up by 0.29 eV, which makes the least direct gap 1.54 eV, as in HSE06. That is also its band gap, to within 0.02 eV.", "The transition across r²SCAN+rVV10's least direct gap, at a point near k = (0, 0.33, 0), is allowed: its Kane energy 2|p|²/m is 1.90 eV, as a mean over polarisations.", "Some polarisation reaches 1 per μm at 1.54 eV, and at 1.74 eV all of them do, a spread of 0.21 eV. The first polarisation lies at 48° from a and the last at 31° from c, 89° apart.", "Up to 9 eV, the mean ε₂, smoothed by 0.1 eV, has peaks of 18 at 1.8 eV, 2.3 at 5.1 eV, 3.1 at 6.1 eV and 4.1 at 8.2 eV.", "Light of 589 nm lies above the direct gap, so the index there is the real part of a complex one, which we haven't tested and which can change fast with the wavelength. The mean index doesn't rise from 656 nm to 486, where it is 2.77 and 1.69, so it has no Abbe number.", "Sunlight (AM1.5G) offers 28.1 mA/cm² above the band gap of 1.53 eV, of which a film 500 nm thick on a mirror, with no reflection at its front, absorbs 27.7. With only the radiative loss of a perfect absorber with that gap, a film's efficiency would be 31.3%.", "Spin–orbit coupling, which is left out, narrows the least direct gap by 0.17 eV, and may move the onsets by as much.", "The remaining notes are on the crystal's structure and ground state.", "The ground state's band edges weren't searched for again with spin–orbit coupling, so its gap with that may be too wide."]}, "run_times": {"this_property": ["HSE06 single point with band energies (66 atoms, 4 k-points, bands at 6 k-points): 85 s on 32 vCPUs (Intel Xeon).", "r²SCAN+rVV10 single point with independent-particle optics (66 atoms, 18 k-points, 460 bands, k·p interpolation between the k-points): 4.2 min on 16 vCPUs (Intel Xeon).", "r²SCAN+rVV10 single point with independent-particle optics (66 atoms, 18 k-points, 1 k-point for the optics, 90 empty bands): 2.0 min on 16 vCPUs (Intel Xeon).", "Together these used 2.4 vCPU-hours."]}}